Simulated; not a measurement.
{"formula": "Rb2Sn2SeS2", "space_group": "C2/m", "property": "spin–orbit splittings at the band edges", "method": {"name": "r²SCAN with spin–orbit coupling", "program": "dft", "known_error": "In our tests on 11 semiconductors with no atom heavier than tellurium, r²SCAN's split-off energies were typically 5% under the measured ones (in Carrier and Wei, arXiv:cond-mat/0403409), while its gaps are usually too narrow, and its spin splittings have had only one test against measurement (Sakano et al., arXiv:1205.3005)."}, "notes": ["The bands, and so the gap, were made self-consistent with spin–orbit coupling, with no atom moved.", "The crystal has an inversion, which with time reversal keeps every level twofold, so no band's spins are split.", "Coordinates of k are in the reciprocal axes of the conventional cell."], "caution": "The crystal's structure or ground state is in some doubt; see the notes after the results.", "structure": {"cell": {"a": 13.195, "b": 3.974, "c": 9.621, "beta": 121.62}, "sites": [["Rb", "4i", 0.4413, 0, 0.6679], ["Sn", "4i", 0.2351, 0, 0.127], ["Se", "2a", 0, 0, 0], ["S", "4i", 0.189, 0, 0.6648]], "relaxed_in": "r²SCAN+rVV10", "starting_structure": "a calculated one from the Alexandria database"}, "values": {"r²SCAN_gap_without_the_coupling_eV": 0.66, "r²SCAN_gap_with_the_coupling_eV": 0.64, "valence_top_at": "near k = (0.01, 0.1, −0.01)", "conduction_bottom_at": "zone-boundary point k = (0.5, 0.5, −0.5)", "valence_spin_splitting_meV": 0, "valence_spin_splitting_coefficient_α_eV_Å": 0, "conduction_spin_splitting_meV": 0, "conduction_spin_splitting_coefficient_α_eV_Å": 0}, "ground_state": {"method": "r²SCAN+rVV10", "program": "dft", "energy_above_hull_meV_per_atom": 52, "magnetic_order": "none"}, "notes_on_the_results": {"notes": ["Without the coupling, neither edge is a threefold level that lies clear of the other bands, so no split-off energy is given.", "The remaining notes are on the crystal's structure and ground state.", "At its size, the gap in r²SCAN+rVV10 is typically 20 to 40% too narrow, by our tests, and can be under half the real one."]}, "run_times": {"this_property": ["r²SCAN single point, 2 runs (7 atoms): 7 s (48 k-points) and 15 s (200 k-points) on 4 vCPUs (Intel Xeon).", "r²SCAN single point with band energies (7 atoms, 108 k-points, bands at 169 k-points): 10 s on 16 vCPUs (Intel Xeon).", "r²SCAN single point with band energies (7 atoms, 108 k-points, bands at 21 k-points): 16 s on 4 vCPUs (Intel Xeon).", "r²SCAN+SOC single point with band energies (7 atoms, 81 k-points, with a search for the band edges over many further k-points): 11 s on 16 vCPUs (Intel Xeon).", "Together these used 8.1 vCPU-minutes."]}}